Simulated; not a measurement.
{"title": "GeH₃* → GeH₂* + H*, at two neighbouring rebonded atoms at a step's foot (Si–GeH₃ and Si–H) on Si(001)-2×1 with rebonded SB steps", "sort": "decomposition of an adsorbed fragment", "process": "epitaxy on Si from the vapour, or its doping, pretreatment or contamination", "equation": "GeH₃* → GeH₂* + H*", "surface": "Si(001)-2×1 with rebonded SB steps: a strip of the top layer, three dimers long, that repeats every eight surface spacings. The steps cross its dimer rows, and the lower terrace's first atoms are bonded to their edges. It is clean but for the reacting site. The site is two neighbouring rebonded atoms at a step's foot (Si and Si), of which the first bears GeH₃ and the second H. In the equation, * marks a group on the surface.", "series": [{"series": "decomposition of an adsorbed fragment, as the face changes (reaction: GeH₃* → GeH₂* + H*; crystal: Si; cover of the other sites: none; other atom's group: H)", "what_changes": "the face", "here": "(001)-2×1 with rebonded SB steps, at two neighbouring rebonded atoms at a step's foot (Si–GeH₃ and Si–H)"}, {"series": "decomposition of an adsorbed fragment, as the reaction changes (crystal: Si; face: (001)-2×1 with rebonded SB steps; cover of the other sites: none; site: two neighbouring rebonded atoms at a step's foot; other atom's group: H)", "what_changes": "the reaction", "here": "GeH₃* → GeH₂* + H*, at two neighbouring rebonded atoms at a step's foot (Si–GeH₃ and Si–H)"}], "method": {"slab": "The slab has 7 atomic layers, and was built at the bulk's r²SCAN+rVV10 lattice constants. Its lowest two layers are held, as is the underside's ending of H. The top's reconstruction and cover were chosen, and weren't tested against others. For this record DFT relaxed all but the 128 held atoms of the slab's 273 (GeSi₂₀₄H₆₈), in a periodic cell of 15.37 by 30.75 Å at 90° (4.73 nm²) that is 25 Å high.", "dft": "Plane-wave PAW DFT in our DFT code, with a cutoff of 510 eV (around which the plane waves fade out), the single k-point (0.25, 0.25), Gaussian smearing of 0.02 eV and a dipole correction. Structures were converged on r²SCAN+rVV10's own forces, to 0.03 eV/Å unless a doubt says otherwise, by our optimiser, in which a learned potential only chooses the next point. Each energy is then a single point with a search for lower electronic states, magnetic ones included. The values in HSE06-D3(BJ), rev-vdW-DF2 and RPBE are such single points on r²SCAN+rVV10's structures, and not those methods' own minima or saddles. RPBE has no dispersion term, so can put a state that dispersion binds, as it does a large adsorbed molecule, far too high.", "search": "Paths were searched with the potential PET-MAD (PET-MAD-S 1.6, learned from r²SCAN without spin), with D3(BJ) added. From 5 choices of reacting atoms it relaxed 102 poses with the bonds half made, tried to climb from 11 of them to saddles, and drove the bonds from 10 other starts, and found 10 paths, repeats included. The choices were of these sorts: the group's H moves to a surface Si atom that is two bonds from its site, and its Ge atom bonds to a surface Si atom that is bonded to its site; the group's H moves to a surface Si atom that is two bonds from its site, and its Ge atom bonds to a surface Si atom that is two bonds from its site; the group's H moves to a surface Si atom that is three or more bonds from its site, and its Ge atom bonds to a surface Si atom that is bonded to its site; the group's H moves to a surface Si atom that is three or more bonds from its site, and its Ge atom bonds to a surface Si atom that is two bonds from its site. 3 of the lowest paths were then tried in DFT. The record gives one that runs downhill from the gas if there is one, and otherwise the lowest, preferring those without side reactions. Each saddle has a negative curvature in DFT, and was followed down on both sides. A lower path, or another reaction altogether, may exist.", "zero_point_terms": "They are harmonic, from the vibrations of 14 atoms at and around the reacting bonds, with all the others held. Each is for r²SCAN+rVV10's own states, and needn't suit a method whose value is between others."}, "known_errors": ["This sort of step missed our check against measurements. Against a barrier that we estimated from the measured lifetime of SiH₃ on Si(001) and an assumed prefactor, with zero-point terms added and the lowest of our mechanisms, r²SCAN+rVV10 was 0.34 eV too low (36% of its size). On the same structures the error was 0.34 eV (37%) in HSE06-D3(BJ), 0.53 eV (56%) in rev-vdW-DF2, 0.40 eV (43%) in RPBE.", "In 94 random steps of this kind, a second search with two to four times the tries found a path more than 0.1 eV lower, or one with no barrier, in 6, where barriers averaged 1.0 eV. Six slower ones hadn't ended, and neither search can find a mechanism that wasn't among its routes.", "On our structures, mostly of non-metals, VASP's single points repeated 133 of r²SCAN+rVV10's barriers to 0.008 eV on average (1% of their mean size), and 159 reaction energies to 0.012 eV (1%). A finer k-mesh moved such values by under 0.01 eV on average (under 1%), and by 0.17 eV at most.", "Energies are electronic ones, extrapolated to no smearing, with no zero-point, thermal or entropy terms and no spin–orbit coupling. They hold for this slab and coverage, and the slab's size wasn't varied for this case."], "doubts": ["Some of these results are doubtful; see the notes after them."], "reacting_bonds": {"site_and_mechanism": "the group's H moves to a surface Si atom that is two bonds from its site, and its Ge atom bonds to a surface Si atom that is bonded to its site", "bonds_to_form": ["H273–Si22", "Ge270–Si27"], "bonds_to_break": ["Ge270–H273"], "bonds_free_to_break_or_stay": ["Si23–Si27"]}, "outcome": "Two saddles were found on the path.", "values": [{"quantity": "barrier", "definition": "The energy of saddle 1 less that of the surface before the step. It's the path's largest rise from a minimum to a later saddle.", "eV": {"r²SCAN+rVV10": 0.57, "HSE06-D3(BJ)": 0.66, "rev-vdW-DF2": 0.53, "RPBE": 0.58}, "agreement": "The slab's 3 methods with dispersion span 0.13 eV, or 23% of r²SCAN+rVV10's value.", "zero_point_term_to_add_eV": {"r²SCAN+rVV10": -0.11}}, {"quantity": "reverse barrier", "definition": "The energy of saddle 1 less that of the path's end. It's the largest such rise on the way back from the path's end.", "eV": {"r²SCAN+rVV10": 1.39, "HSE06-D3(BJ)": 1.48, "rev-vdW-DF2": 1.17, "RPBE": 1.04}, "agreement": "The slab's 3 methods with dispersion span 0.31 eV, or 22% of r²SCAN+rVV10's value.", "zero_point_term_to_add_eV": {"r²SCAN+rVV10": -0.12}}, {"quantity": "reaction energy", "definition": "The energy of the path's end less that of the surface before the step. It's negative where the step releases energy. The product is the minimum in which this path ends, and may not be the lowest.", "eV": {"r²SCAN+rVV10": -0.83, "HSE06-D3(BJ)": -0.83, "rev-vdW-DF2": -0.64, "RPBE": -0.47}, "agreement": "The slab's 3 methods with dispersion agree on the sign, and span 0.19 eV, or 23% of r²SCAN+rVV10's value. RPBE, without dispersion, has the same sign as r²SCAN+rVV10.", "zero_point_term_to_add_eV": {"r²SCAN+rVV10": 0.02}}], "rate_constants": {"about": "log₁₀ of rates in s⁻¹ over one saddle at one site, by harmonic transition-state theory. Each takes its method's energies, and r²SCAN+rVV10's quantum vibrations of the atoms that the zero-point terms cover, with those under 50 cm⁻¹ raised to that. The spread is that of the methods with dispersion. It isn't the whole error, since tunnelling, other paths, anharmonic motion and the other atoms' entropy are left out. None is given where a barrier is too low for the theory, or from a molecule that the method binds by under 3kT. They haven't been checked against measurements, and aren't rates of growth or etching.", "tables": [{"of": "From the surface before the step over saddle 1.", "rates": [{"celsius": 400, "log10_per_second": {"r²SCAN+rVV10": 9.0, "HSE06-D3(BJ)": 8.3, "rev-vdW-DF2": 9.3, "RPBE": 8.9}, "spread_in_decades": 1.0}, {"celsius": 600, "log10_per_second": {"r²SCAN+rVV10": 9.9, "HSE06-D3(BJ)": 9.4, "rev-vdW-DF2": 10.1, "RPBE": 9.8}, "spread_in_decades": 0.7}, {"celsius": 800, "log10_per_second": {"r²SCAN+rVV10": 10.4, "HSE06-D3(BJ)": 10.0, "rev-vdW-DF2": 10.6, "RPBE": 10.4}, "spread_in_decades": 0.6}, {"celsius": 1000, "log10_per_second": {"r²SCAN+rVV10": 10.8, "HSE06-D3(BJ)": 10.4, "rev-vdW-DF2": 10.9, "RPBE": 10.8}, "spread_in_decades": 0.5}]}, {"of": "Backwards from the path's end over saddle 1.", "rates": [{"celsius": 400, "log10_per_second": {"r²SCAN+rVV10": 3.9, "HSE06-D3(BJ)": 3.2, "rev-vdW-DF2": 5.6, "RPBE": 6.5}, "spread_in_decades": 2.4}, {"celsius": 600, "log10_per_second": {"r²SCAN+rVV10": 6.2, "HSE06-D3(BJ)": 5.7, "rev-vdW-DF2": 7.5, "RPBE": 8.2}, "spread_in_decades": 1.8}, {"celsius": 800, "log10_per_second": {"r²SCAN+rVV10": 7.6, "HSE06-D3(BJ)": 7.2, "rev-vdW-DF2": 8.7, "RPBE": 9.3}, "spread_in_decades": 1.5}, {"celsius": 1000, "log10_per_second": {"r²SCAN+rVV10": 8.6, "HSE06-D3(BJ)": 8.3, "rev-vdW-DF2": 9.5, "RPBE": 10.0}, "spread_in_decades": 1.2}]}]}, "notes": ["A separate search over sites and conformers found no product of this equation alone that lies more than 0.05 eV below this path's.", "HSE06-D3(BJ)'s values are less sure, since the program warned of the surface before the step, saddle 1, saddle 2 and the path's end (dispersion reference change).", "rev-vdW-DF2's values are less sure, since the program warned of saddle 1 and saddle 2 (unconfirmed state).", "In rev-vdW-DF2 the atoms' moments differ much from r²SCAN+rVV10's in the surface before the step, saddle 1, saddle 2 and the path's end.", "RPBE's values are less sure, since the program warned of saddle 1 and saddle 2 (unconfirmed state).", "In RPBE the atoms' moments differ much from r²SCAN+rVV10's in the surface before the step."], "states": {"about": "All of these are r²SCAN+rVV10's, unless a key names another method. An atom's number is its place in the cell, and a bonded neighbour is any atom within about 1.3 times the sum of the covalent radii, which at a saddle can be a mere contact. Energies count from the surface before the step, with any arriving gas far away. An imaginary wavenumber is from DFT's curvature along a direction that the optimiser's model gave, so its size is a lower limit. Stiff vibrations are the harmonic ones above 1300 cm⁻¹, of the atoms around the reacting bonds alone. Bader's charges are left out where their basins were doubtful, and on a slab with covalent bonds between like atoms, where their signs can mislead. Löwdin's are on another scale, and are too positive by the electrons that their orbitals miss, as their mean shows. Atoms' moments are Hirshfeld's. A slab's gap and edges are those of the whole thin slab at its k-points, surface states and underside included, so they aren't the material's own. Those points omit Γ, so they can overstate even the slab's gap, and serve only to compare states. The dipole is the whole cell's, and is positive where its positive end is on top.", "in_order": [{"state": "the surface before the step", "is": "a minimum", "energy_eV": 0.0, "lengths_Å": {"H273–Si22": 3.98, "Ge270–Si27": 4.1, "Ge270–H273": 1.53, "Si23–Si27": 2.5}, "stiff_vibrations_per_cm": [2110, 2129, 2135], "bonded_neighbours_Å": {"Si22": "Si53 2.37, Si54 2.38, Si26 2.48", "Si23": "Ge270 2.37, Si55 2.39, Si54 2.39, Si27 2.50", "Si27": "Si59 2.34, Si58 2.35, Si3 2.43, Si23 2.50", "Ge270": "H272 1.53, H273 1.53, H271 1.53, Si23 2.37", "H273": "Ge270 1.53"}, "loewdin_charges_e": {"Si22": 0.04, "Si23": 0.06, "Si27": 0.05, "Ge270": 0.26, "H273": -0.03, "mean of all atoms": 0.04}, "moments_muB": {"cell": 0.0, "Si21": -0.56, "Si22": 0.55, "Si5": -0.34, "Si1": 0.32}, "gap_eV": {"r²SCAN+rVV10": 0.41, "HSE06-D3(BJ)": 0.69}, "band_edges_from_the_vacuum_eV": {"r²SCAN+rVV10": {"highest_filled": -5.01, "lowest_empty": -4.6}, "HSE06-D3(BJ)": {"highest_filled": -5.11, "lowest_empty": -4.42}}, "dipole_e_Å": -0.21}, {"state": "the path's start", "is": "a minimum", "energy_eV": 0.0, "lengths_Å": {"H273–Si22": 3.96, "Ge270–Si27": 4.09, "Ge270–H273": 1.53, "Si23–Si27": 2.5}}, {"state": "saddle 1", "is": "a saddle", "energy_eV": 0.57, "lengths_Å": {"H273–Si22": 1.66, "Ge270–Si27": 4.03, "Ge270–H273": 2.01, "Si23–Si27": 2.49}, "angles_deg": {"Ge270–H273–Si22": 137, "H273–Ge270–Si27": 89, "Si23–Si27–Ge270": 33}, "imaginary_wavenumber_per_cm": 786, "stiff_vibrations_per_cm": [2065, 2102], "bonded_neighbours_Å": {"Si22": "H273 1.66, Si54 2.38, Si53 2.42, Si26 2.49", "Si23": "Ge270 2.37, Si54 2.39, Si55 2.42, Si27 2.49", "Si27": "Si59 2.34, Si58 2.35, Si3 2.43, Si23 2.49", "Ge270": "H272 1.53, H271 1.53, Si23 2.37", "H273": "Si22 1.66"}, "loewdin_charges_e": {"Si22": 0.12, "Si23": 0.05, "Si27": 0.05, "Ge270": 0.23, "H273": -0.05, "mean of all atoms": 0.04}, "moments_muB": {"cell": 0.0, "Si21": -0.56, "Si2": -0.38, "Ge270": 0.38, "Si1": 0.37}, "gap_eV": {"r²SCAN+rVV10": 0.36, "HSE06-D3(BJ)": 0.63}, "dipole_e_Å": -0.15}, {"state": "intermediate 1", "is": "a minimum", "energy_eV": 0.09, "lengths_Å": {"H273–Si22": 1.49, "Ge270–Si27": 4.09, "Ge270–H273": 3.95, "Si23–Si27": 2.49}}, {"state": "saddle 2", "is": "a saddle", "energy_eV": 0.39, "lengths_Å": {"H273–Si22": 1.49, "Ge270–Si27": 3.0, "Ge270–H273": 3.91, "Si23–Si27": 2.51}, "angles_deg": {"Ge270–H273–Si22": 95, "H273–Ge270–Si27": 95, "Si23–Si27–Ge270": 49}, "imaginary_wavenumber_per_cm": 128, "stiff_vibrations_per_cm": [2056, 2113, 2164], "bonded_neighbours_Å": {"Si22": "H273 1.49, Si53 2.38, Si54 2.39, Si26 2.49", "Si23": "Ge270 2.32, Si54 2.37, Si55 2.37, Si27 2.51", "Si27": "Si58 2.36, Si59 2.37, Si3 2.44, Si23 2.51", "Ge270": "H272 1.53, H271 1.53, Si23 2.32", "H273": "Si22 1.49"}, "loewdin_charges_e": {"Si22": 0.17, "Si23": 0.08, "Si27": 0.05, "Ge270": 0.14, "H273": -0.04, "mean of all atoms": 0.04}, "moments_muB": {"cell": 0.0, "Si21": -0.58, "Ge270": 0.47, "Si2": -0.4, "Si1": 0.37}, "gap_eV": {"r²SCAN+rVV10": 0.27, "HSE06-D3(BJ)": 0.54}, "dipole_e_Å": -0.17}, {"state": "the path's end", "is": "a minimum", "energy_eV": -0.83, "lengths_Å": {"H273–Si22": 1.49, "Ge270–Si27": 2.39, "Ge270–H273": 4.19, "Si23–Si27": 3.8}, "stiff_vibrations_per_cm": [2082, 2098, 2162], "bonded_neighbours_Å": {"Si22": "H273 1.49, Si53 2.38, Si54 2.40, Si26 2.51", "Si23": "Si54 2.33, Si55 2.34, Ge270 2.36", "Si27": "Si59 2.36, Si3 2.36, Si58 2.37, Ge270 2.39", "Ge270": "H272 1.53, H271 1.53, Si23 2.36, Si27 2.39", "H273": "Si22 1.49"}, "loewdin_charges_e": {"Si22": 0.17, "Si23": 0.04, "Si27": 0.08, "Ge270": 0.13, "H273": -0.04, "mean of all atoms": 0.04}, "moments_muB": {"cell": 2.0, "Si21": 0.59, "Si23": 0.56, "Si2": 0.38, "Si8": 0.37}, "gap_eV": {"r²SCAN+rVV10": 0.38, "HSE06-D3(BJ)": 0.68}, "dipole_e_Å": -0.25}]}, "structures": {"about": "Positions in Å of the reacting groups and the atoms that hold them, with the vacuum along +z. The slab is periodic in its plane, so two bonded atoms may be printed a cell apart. The minima and saddles are r²SCAN+rVV10's.", "the path's start": "Si3 8.37 15.01 14.91; Si22 3.84 10.59 13.68; Si23 7.71 10.59 13.74; Si26 3.80 13.06 13.57; Si27 7.75 13.08 13.57; Si53 1.92 9.80 12.54; Si54 5.78 9.84 12.53; Si55 9.59 9.81 12.50; Si58 5.78 13.45 12.35; Si59 9.61 13.36 12.17; Ge270 7.73 9.75 15.96; H271 7.91 8.24 15.95; H272 8.86 10.38 16.76; H273 6.41 10.08 16.65", "saddle 1": "Si3 8.35 15.02 14.92; Si22 3.93 10.57 13.74; Si23 7.62 10.61 13.73; Si26 3.82 13.06 13.57; Si27 7.74 13.09 13.57; Si53 1.94 9.79 12.59; Si54 5.77 9.88 12.40; Si55 9.57 9.79 12.56; Si58 5.77 13.46 12.32; Si59 9.61 13.35 12.18; Ge270 6.61 9.90 15.75; H271 6.54 8.37 15.91; H272 6.95 10.56 17.08; H273 4.71 10.20 15.15", "saddle 2": "Si3 8.39 15.06 14.83; Si22 3.82 10.56 13.73; Si23 7.71 10.54 13.64; Si26 3.78 13.04 13.58; Si27 7.71 13.06 13.61; Si53 1.92 9.81 12.51; Si54 5.74 9.83 12.52; Si55 9.64 9.77 12.49; Si58 5.75 13.44 12.36; Si59 9.60 13.37 12.21; Ge270 7.50 11.10 15.88; H271 6.43 10.52 16.81; H272 8.81 11.36 16.62; H273 3.81 10.07 15.14", "the path's end": "Si3 8.36 15.34 15.09; Si22 3.82 10.52 13.72; Si23 7.67 9.69 13.77; Si26 3.79 13.02 13.58; Si27 7.73 13.49 13.76; Si53 1.90 9.81 12.51; Si54 5.72 9.72 12.49; Si55 9.61 9.70 12.47; Si58 5.78 13.46 12.42; Si59 9.55 13.37 12.26; Ge270 7.70 11.58 15.19; H271 6.46 11.64 16.09; H272 8.94 11.59 16.08; H273 3.81 10.03 15.13"}, "notes_on_the_results": {"doubts": ["In at least one state a bare dimer is flat, with opposed spins, where the clean face's are buckled. The values may include that change, whose sign depends on the method.", "The total spin changes between saddle 1 and intermediate 1. The crossing between the spin states wasn't calculated, and may lie higher or slow the step.", "The total spin changes between intermediate 1 and saddle 2. The crossing between the spin states wasn't calculated, and may lie higher or slow the step.", "The total spin changes between saddle 2 and the path's end. The crossing between the spin states wasn't calculated, and may lie higher or slow the step.", "The program warned of the electronic state or energy of the surface before the step (unconfirmed state).", "The program warned of the electronic state or energy of intermediate 1 (uncompensated moments).", "The program warned of the electronic state or energy of saddle 2 (unconfirmed state).", "The program warned of the electronic state or energy of the path's end (changed order)."]}, "run_times": ["relaxations with the learned potential PET-MAD and D3(BJ) (273 atoms): 113 s on 8 vCPUs (AMD EPYC).", "r²SCAN+rVV10 relaxation in our DFT code, with the learned potential PET-MAD choosing the steps, 6 runs (273 atoms): 465 to 5,070 s each on 16 vCPUs (AMD EPYC).", "a run of our DFT code that needed more memory, 28 runs (273 atoms): 176 to 2,582 s each on 16 vCPUs (AMD EPYC, AMD EPYC 9755, Intel Xeon, Intel Xeon Platinum 8259CL, Intel Xeon Platinum 8488C).", "r²SCAN+rVV10 single point in our DFT code, with a search for lower electronic states, 17 runs (273 atoms): 864 to 4,303 s each on 32 vCPUs (AMD EPYC, Intel Xeon).", "search for the step's paths with the learned potential PET-MAD and D3(BJ) (273 atoms): 8,805 s on 16 vCPUs (AMD EPYC).", "r²SCAN+rVV10 relaxation in our DFT code, with the learned potential PET-MAD choosing the steps, 6 runs (273 atoms): 867 to 2,211 s each on 32 vCPUs (AMD EPYC, Intel Xeon).", "r²SCAN+rVV10 search for saddles and their ends in our DFT code, with the learned potential PET-MAD choosing the steps (273 atoms): 35,671 s on 32 vCPUs (AMD EPYC).", "rev-vdW-DF2 single point in our DFT code, with a search for lower electronic states (273 atoms): 626 s on 32 vCPUs (AMD EPYC).", "RPBE single point in our DFT code, with a search for lower electronic states (273 atoms): 1,298 s on 16 vCPUs (AMD EPYC).", "HSE06-D3(BJ) single point in our DFT code, with a search for lower electronic states (273 atoms): 87 s on one H200.", "rev-vdW-DF2 single points on 3 structures in our DFT code, with a search for lower electronic states (273 atoms): 1,886 s on 32 vCPUs (AMD EPYC).", "RPBE single points on 3 structures in our DFT code, with a search for lower electronic states (273 atoms): 16,022 s on 16 vCPUs (Intel Xeon).", "HSE06-D3(BJ) single points on 3 structures in our DFT code, with a search for lower electronic states (273 atoms): 207 s on one H200.", "r²SCAN+rVV10 force constants by finite differences in our DFT code, 2 runs (273 atoms): 37,237 to 41,395 s each on 16 vCPUs (Intel Xeon).", "r²SCAN+rVV10 force constants by finite differences in our DFT code (273 atoms): 10,156 s on 60 vCPUs (AMD EPYC).", "r²SCAN+rVV10 force constants by finite differences in our DFT code (273 atoms): 25,526 s on 32 vCPUs (Intel Xeon).", "search for the lowest product with the learned potential PET-MAD and D3(BJ) (273 atoms): 1,106 s on 16 vCPUs (AMD EPYC)."]}